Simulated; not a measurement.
{"formula": "Tb3Ni7B2", "space_group": "P6_3/mmc", "property": "Bader charges", "method": {"name": "r²SCAN, with Bader's analysis of the density", "program": "our DFT code", "known_error": "In our tests on ten compounds of lanthanides with 4f in the core, our DFT code's charge on the lanthanide was 0.03 to 0.08 e higher than VASP's, and no other element's differed by more."}, "notes": ["Sites are numbered by element in the order of the structure's list, and are given only where an element's atoms differ by 0.05 e or more.", "A Bader charge is not an oxidation state: in a salt it's usually smaller, and in an alloy it also counts how the atoms share the space.", "Our own script averages the atoms' charges, and gives any maximum of the density on a bond between two like atoms of a non-metal or metalloid to those atoms.", "Electrons between the atoms, as in an electride, count as an atom's unless the density has a maximum there.", "The remaining notes are on the crystal's structure and ground state.", "Tb is calculated as trivalent, with its 4f electrons held in the core, so their moment and levels are left out. Its PAW file is pslibrary's, regenerated with an added f projector that was set by agreement with VASP."], "structure": {"cell": {"a": 5.055, "c": 14.172}, "sites": [["Tb", "2c", "1/3", "2/3", 0.25], ["Tb", "4f", "1/3", "2/3", 0.0316], ["Ni", "2a", 0, 0, 0], ["Ni", "12k", 0.1653, 0.3306, 0.6496], ["B", "2b", 0, 0, 0.25], ["B", "2d", "1/3", "2/3", 0.75]], "relaxed_in": "r²SCAN", "starting_structure": "a calculated one from the Materials Project"}, "values": {"mean_charges_e": {"Tb": 1.38, "Ni": -0.49, "B": -0.35}, "charges_of_unlike_sites_e": {"Tb1": 1.52, "Tb2": 1.31, "Ni1": -0.68, "Ni2": -0.46}, "mean_basin_volumes_Å3": {"Tb": 15.6, "Ni": 13.4, "B": 8.0}}, "ground_state": {"method": "r²SCAN", "program": "our DFT code", "energy_above_hull_meV_per_atom": 0, "magnetic_order_without_4f_moments": "none"}, "run_times": {"this_property": ["Our DFT code, r²SCAN single point with Bader charges (24 atoms, 400 k-points): 38 s on 16 vCPUs (AMD EPYC)."]}}